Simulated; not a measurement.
{"formula": "Ba2IrO4", "space_group": "I4/mmm", "property": "magnetic ground state among collinear orders", "method": {"name": "r²SCAN", "program": "The DFT code, and the DFT code for spin–orbit coupling, in r²SCAN's locally collinear form", "known_error": "On oxides and halides that come out as metals without a U in our tests, it told rightly whether a magnet has a net moment or is an antiferromagnet in 25 of 44, and gave moments to 32 of 38 that have no magnetic order."}, "notes": ["The moments are spins alone, and a site's is that within a sphere whose radius is about 0.4 of its atom's shortest bond. That holds only a third to three quarters of a 4d or 5d ion's spin.", "A label such as O1 counts that element's sites, in the structure's order.", "The values with spin–orbit coupling rest on a further run, with no atom moved and the spins started along c. All the others leave it out.", "Without a U, r²SCAN can turn an insulating oxide or halide with moments into a metal.", "The magnetic orders were compared without spin–orbit coupling, which is strong on Ir, and can change which is lowest.", "r²SCAN can give a metal moments that are too large, or that the real one lacks, and can choose the wrong order."], "caution": "Some of these results are doubtful; see the notes after them.", "structure": {"cell": {"a": 4.013, "c": 13.364}, "sites": [["Ba", "4e", 0, 0, 0.3547], ["Ir", "2a", 0, 0, 0], ["O", "4c", 0, 0.5, 0], ["O", "4e", 0, 0, 0.1544]], "relaxed_in": "r²SCAN", "starting_structure": "a calculated one from the Materials Project"}, "values": {"magnetic_order": "ferromagnetic", "kind_of_order_is_decided_in_this_method": false, "net_moment_μB_per_formula_unit": 0.86, "magnetisation_T": 0.094, "site_moments_μB": {"Ir": 0.4, "O1": 0.12, "O2": 0.03}, "spin_polarisation_at_fermi_level_percent": -33, "with_spin_orbit": {"sizes_of_spin_moments_μB": {"Ir": 0.21}, "net_spin_moment_μB_per_formula_unit": 0.46}, "without_it_on_the_same_k_points": {"sizes_of_spin_moments_μB": {"Ir": 0.41}, "net_spin_moment_μB_per_formula_unit": 0.88}, "list_of_orders": [{"order": "parallel spins", "energy_meV_per_magnetic_atom": 0}, {"order": "spins opposed in none of the Ir–Ir pairs at 4.01 Å and all at 7.26 Å", "energy_meV_per_magnetic_atom": 0.5}, {"order": "spins opposed in half of the Ir–Ir pairs at 4.01 Å and half at 7.26 Å (0.2 μB on Ir)", "energy_meV_per_magnetic_atom": 10.2}, {"order": "no moments", "energy_meV_per_magnetic_atom": 17.5}]}, "measured": ["The measured magnetic order is antiferromagnetic, k = (1/2, 1/2, 0), at 50 K, by resonant magnetic x-ray scattering, on a single crystal (Boseggia et al., arXiv:1212.5912, 2012).", "A real order can be non-collinear, or repeat over a longer distance than any of the few arrangements that are calculated.", "Measured: ordered moment 0.34 μB (for Ir, muon spin rotation)."], "ground_state": {"method": "r²SCAN", "program": "The DFT code, and the DFT code for spin–orbit coupling, in r²SCAN's locally collinear form", "energy_above_hull_meV_per_atom": 14}, "notes_on_the_results": {"notes": ["By their coarse meshes of k-points, the list's energies can be several meV off.", "The polarisation is averaged over about 0.1 eV, and is negative since it favours the minority spin.", "The magnetic order is undecided, since the lowest states are too close to rank with confidence. One of them has opposed spins and no net moment, and the values are for another. The pairs that O bridges at over 140° are Ir–O–Ir at 4.01 Å (180°).", "This is the lowest state found from seven collinear starts. The list's distances and energies, per Ir, are from rougher runs with fewer k-points, on the structure relaxed from parallel spins. With the full k-points, and relaxed only where that promised a gain, the best other state lies within 0.1 meV per Ir of it.", "The run with the coupling was started afresh, and also from larger moments. The starts ended within 0.1 meV per atom of each other, and the first is given.", "With spin–orbit coupling, Ir's spin density can point many ways within each atom, and r²SCAN has no unique form for that. The run with it takes the locally collinear form, which follows the spin's direction at each point. The gap and Ir's spin can depend strongly on that choice, and on the code. The projected form, which is the DFT code's default and takes only the spin along one axis, tends to give narrower gaps, and the multicollinear form wider ones. None is known to be the most accurate.", "The integral of the spin density's size, whatever its direction, is 0.51 μB per formula unit with the coupling and 0.92 without it."]}}